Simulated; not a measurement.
{"formula": "Mn4Al13Si4", "space_group": "F-43m", "property": "electron–phonon coupling and superconductivity", "method": {"name": "An attempt at harmonic phonons and their coupling to the electrons by linear response in r²SCAN, without spin–orbit coupling, and then at the isotropic Eliashberg equations, with an assumed μ* of 0.13, the conventional value (arXiv:cond-mat/9604124), which we take at the phonons' root mean square energy", "program": "dft", "known_error": "In our tests on 39 superconductors it gave 0.3 to 5.5 times the measured transition temperature, and typically 1.3 times, on 20 its λ was typically 1.5 times the value inferred from experiment, and a few metals that hardly superconduct, or don't, got transitions of up to 12 K."}, "notes": ["The remaining notes are on the crystal's structure and ground state.", "r²SCAN can give a metal moments that are too large, or that the real one lacks, and can choose the wrong order."], "caution": "Some of these results are doubtful; see the notes after them.", "structure": {"cell": {"a": 10.761}, "sites": [["Mn", "16e", 0.343, 0.343, 0.343], ["Al", "4a", 0, 0, 0], ["Al", "24f", 0.3058, 0, 0], ["Al", "24g", 0.5605, 0.25, 0.25], ["Si", "16e", 0.1289, 0.1289, 0.1289]], "relaxed_in": "r²SCAN", "starting_structure": "a guess, made by putting other elements into another crystal's structure, and relaxing or resizing it with learned potentials"}, "values": {"electron_phonon_coupling_lambda": null, "superconducting_temperature_K": null}, "ground_state": {"method": "r²SCAN", "program": "dft", "energy_above_hull_meV_per_atom": 48, "magnetic_order": "ferrimagnetic", "kind_of_order_is_decided_in_this_method": false}, "notes_on_the_results": {"notes": ["No value is given. The ground state has moments, which a run in PBEsol didn't keep, and this calculation is of the crystal without them.", "The run for the linear response has 2.9 times as many states at the Fermi level as the ground state's, so its coupling could be that of another state. Relaxed again, its volume is 1.2% smaller. The run's numbers follow all the same. They may be far off.", "The DFT code relaxed the crystal again in r²SCAN, where its volume is 1.2% smaller. Linear response gave its harmonic phonons and their coupling to the electrons, on a mesh that stands for a supercell 15 Å wide. The electrons' smearing of 0.4 eV, with which the phonons were calculated, can hide a weak charge-density wave. For the sums over the Fermi surface, the phonons and their coupling were interpolated onto a much denser mesh.", "Coupling: λ = 0.52, with 0.69 states per eV per atom at r²SCAN's Fermi level. The density of states is averaged over much less than 0.1 eV, and a mean over that range differs from it. The phonons that couple have a logarithmic mean of 25.5 meV and a root mean square of 29.6 meV, so λ⟨ω²⟩ = 460 meV². That product goes inversely as the mass of the atoms that move, so it weighs light atoms most, and compares the strength of scattering only between crystals of like masses. The highest phonon is 60.7 meV.", "Phonons under 25.2 meV give half of λ. By wavevector, the 44% of the zone that couples most strongly gives half. The three lowest of the 63 branches give 8%. By the atoms that move, Mn gives 0.11, Al gives 0.34 and Si gives 0.08.", "Transition: the isotropic Eliashberg equations give 2.4 K with an assumed repulsion of μ* = 0.13 at the phonons' root mean square energy, 4.0 K with 0.10 and 1.3 K with 0.16. McMillan's formula gives 2.7 K, and Allen and Dynes's 2.8 K.", "The anisotropic equations, which let the gap vary over the Fermi surface as it can in a clean crystal, and follow the density of states away from the Fermi level, give 3.5 K. At a quarter of that temperature, the middle 90% of the states at the Fermi level have gaps of 0.46 to 0.66 meV, a spread of 39% of their mean.", "The coupling makes the electrons 1 + λ = 1.52 times as heavy, and with that their heat capacity over the temperature is γ = 52.22 mJ/(mol K²) per formula unit. The bands alone give a plasma energy of E = 1.6 eV and a Fermi speed of v = 0.15 × 10⁶ m/s, in the mean over directions. Without defects, the London penetration depth is then ħc√(1 + λ)/E = 148 nm. Mitrović's fit gives a superconducting gap of Δ = 0.373 meV for the isotropic transition, and so a coherence length of ħv/(πΔ(1 + λ)) = 54.7 nm.", "With an eighth of the points on the mesh for the Fermi surface, λ comes out within 1%, and the transition within 0.1 K. The density of states on the mesh for the Fermi surface is 5% below the converged one, so λ is probably about as much too low. The figure that is given for the states at the Fermi level is the converged one, and not the mesh's. The phonons' own mesh wasn't refined.", "The Fermi level lies on a narrow peak, where the density of states is 59% above its mean over about 0.2 eV either way. The smeared phonons don't feel that peak, and scattering would wash it out, so λ may be too high. Spin fluctuations are left out, and if they are strong here they would lower the transition, or remove it.", "The remaining notes are on the crystal's structure and ground state.", "The magnetic order is undecided, since the lowest states are too close to rank with confidence.", "In its magnetic order, a distortion strains the crystal by up to 0.3% and shifts atoms by up to 0.03 Å, which is averaged out in the structure that is given."]}, "run_times": {"this_property": ["r²SCAN single point, 2 runs (21 atoms): 10 s (3×3×3 k-mesh) and 26 s (7×7×7 k-mesh) on 4 vCPUs (Intel Xeon).", "r²SCAN relaxation (21 atoms, 5×5×5 k-mesh, 5 steps): 7 s on 16 vCPUs (Intel Xeon).", "r²SCAN DFPT electron–phonon coupling with its ground state, Boltzmann resistivity and Eliashberg equations (21 atoms, 4×4×4 k-mesh, 2×2×2 q-mesh, 12×12×12 fine k- and q-mesh): 54 min on 16 vCPUs (Intel Xeon).", "Together these used 15 vCPU-hours."]}}